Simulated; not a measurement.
{"formula": "Rb3LiCe2S6", "space_group": "C2/m", "property": "relaxed structure and formation energy", "method": {"name": "r²SCAN+rVV10", "program": "dft", "known_error": "On compounds with a large volume per atom in our tests, it missed measured formation enthalpies by 0.06 eV per atom and volumes by 1.7% on average. Its competing phases and elements may have used any of our builds. Put on one zero, their energies agreed within 0.13 meV per atom in nine of ten, but about one magnetic run in fifty ended in another state."}, "notes": ["A learned potential took the relaxation's first steps, and DFT finished it. No distortion of lower symmetry was looked for, except any that an order of spins or orbitals brings, so the crystal may be unstable against one.", "The hull is built from a list of measured and predicted phases of these elements, in the same method. Most of those were relaxed by a learned potential and then loosely by DFT, which in a few left the potential's cell as it was.", "A label such as Rb1 counts that element's sites, in the structure's order.", "The formation energy is relative to bcc Rb, bcc Li, fcc Ce and orthorhombic S₈.", "Our list of phases has no other structure of this formula, so none was compared.", "r²SCAN leaves the 4f electron of trivalent Ce at the Fermi level, which can make an insulator a metal. A partly filled 4f shell has several states in r²SCAN, and a calculation can end in one that is up to 0.1 eV per atom above the lowest.", "The gap in r²SCAN+rVV10 is typically 20 to 30% too narrow, by our tests."], "caution": "Some of these results are doubtful; see the notes after them.", "structure": {"cell": {"a": 7.09, "b": 12.303, "c": 7.892, "beta": 107.17}, "sites": [["Rb", "2a", 0, 0, 0], ["Rb", "4g", 0, 0.342, 0], ["Li", "2d", 0, 0.5, 0.5], ["Ce", "4h", 0, 0.1672, 0.5], ["S", "4i", 0.2181, 0, 0.6889], ["S", "8j", 0.2391, 0.3254, 0.6953]], "relaxed_in": "r²SCAN+rVV10", "before_relaxation": {"source": "a calculated one from the Alexandria database", "space_group": "C2/m", "cell": {"a": 7.178, "b": 12.446, "c": 7.955, "beta": 107.3}, "sites": [["Rb", "2a", 0, 0, 0], ["Rb", "4g", 0, 0.3408, 0], ["Li", "2d", 0, 0.5, 0.5], ["Ce", "4h", 0, 0.1672, 0.5], ["S", "4i", 0.2151, 0, 0.6877], ["S", "8j", 0.2391, 0.3246, 0.6924]]}}, "values": {"formation_energy_eV_per_atom": -1.802, "energy_above_hull_meV_per_atom": 23, "cohesive_energy_eV_per_atom": 4.41, "band_gap_eV": 1.52, "gap_is_direct": false, "least_direct_gap_eV": 1.55, "density_g_per_cm3": 3.72, "volume_Å3_per_atom": 27.41, "magnetic_order": "none", "dimensions_of_bonding": 3, "is_polar": false, "nearest_neighbours_Å": {"Ce–S": 2.74, "Li–S": 2.82, "Rb–S": 3.26}, "neighbours": {"Rb1": "6 S (2 at 3.26 and 4 at 3.35 Å) [RbS₆ octahedron, angles 75 to 105°]", "Rb2": "6 S (2 at 3.29, 2 at 3.30 and 2 at 3.33 Å) [RbS₆ octahedron, angles 74 to 108°]", "Li": "6 S (2 at 2.82 and 4 at 2.88 Å) [LiS₆ octahedron, angles 83 to 97°]", "Ce": "6 S at 2.74 Å [CeS₆ octahedron, angles 82 to 95°]", "S1": "2 Ce at 2.74 Å, 1 Li at 2.82 Å and 3 Rb (1 at 3.26 and 2 at 3.30 Å)", "S2": "2 Ce at 2.74 Å, 1 Li at 2.88 Å and 3 Rb (1 at 3.29, 1 at 3.33 and 1 at 3.35 Å)"}, "shortest_distances_of_other_pairs_Å": {"Rb–Rb": 3.89}, "lowest_mixture_of_other_formulas": [{"formula": "Rb2Li2CeS4", "space_group": "C2/m", "share_of_atoms": 0.375, "formation_energy_eV_per_atom": -1.735, "structure_is_from": "Alexandria"}, {"formula": "Rb2CeS3", "space_group": "C2/m", "share_of_atoms": 0.333, "formation_energy_eV_per_atom": -1.811, "structure_is_from": "Alexandria"}, {"formula": "RbCeS2", "space_group": "R-3m", "share_of_atoms": 0.167, "formation_energy_eV_per_atom": -2.128, "structure_is_from": "the Materials Project"}, {"formula": "RbCe2S6", "space_group": "Immm", "share_of_atoms": 0.125, "formation_energy_eV_per_atom": -1.725, "structure_is_by_analogy": true}], "energy_above_that_mixture_meV_per_atom": 23}, "notes_on_the_results": {"notes": ["Through its 6 S, Li shares edges with 6 Ce. Through its 6 S, Ce shares edges with 3 Li and 3 Ce. That count leaves out Rb.", "No moments survive from a start with parallel spins.", "The band gap is indirect, from a point near k = (0.39, 0.39, −0.19) to the zone-boundary point k = (0, 0, 0.5). The least direct gap lies at a point near k = (0.39, 0.39, −0.19). Here k is in the reciprocal axes of the conventional cell.", "Its Ce comes out tetravalent, with no moment, which is doubtful in a compound without N, O, F or Cl: in our tests Ce was trivalent in all 30 such compounds that had a gap and a measured structure, though most of their formulas ask for that. So the real crystal, if it exists, may have moments on Ce, and then a narrower gap or none, whatever the method's usual error."]}, "run_times": {"relaxation_and_ground_state": ["The learned potential PET-MAD, first guess at the structure, which DFT may not use (12 atoms): 14 s on 4 vCPUs (AMD EPYC).", "r²SCAN+rVV10 single point (12 atoms, 30 k-points, spin-polarised): 17 s on 4 vCPUs (Intel Xeon).", "r²SCAN+rVV10 relaxation, 2 runs (12 atoms): 6 s (120 k-points, 2 steps) and 8 s (30 k-points, 6 steps) on 16 vCPUs (AMD EPYC).", "r²SCAN+rVV10 single point with band energies, 2 runs (12 atoms, 30 k-points): 8 s (bands at 78 k-points) and 10 s (bands at 59 k-points) on 16 vCPUs (Intel Xeon).", "r²SCAN+rVV10 single point with band energies (12 atoms, 30 k-points, bands at 17 k-points): 13 s on 4 vCPUs (Intel Xeon).", "Together these used 11 vCPU-minutes."]}}